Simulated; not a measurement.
{"formula": "NaBS2", "space_group": "R-3c", "property": "point defect", "of": {"defect": "S vacancy", "site": ["S", "18e", 0.2354, 0, 0.25]}, "method": {"name": "HSE06 supercell at one k-point, with the atoms held where r²SCAN left them after a search in PBEsol, and corrected for its size", "program": "VASP 6.6.1, with our DFT code for the band gap and the permittivities, and pydefect 0.10.1 for the correction", "known_error": "Seven anion vacancies' levels were 0.5 eV from measured ones on average."}, "notes": ["The remaining notes are on the crystal's structure and ground state.", "The gap in r²SCAN is typically 20 to 30% too narrow, by our tests."], "caution": "Some of these results are doubtful; see the notes after them.", "values": {"host_band_gap_eV": 3.5, "stable_charges": null, "transition_levels": [{"charges": "+2/+1", "above_valence_band_eV": 0.3, "below_conduction_band_eV": 3.19}, {"charges": "+1/0", "above_valence_band_eV": 1.78, "below_conduction_band_eV": 1.71}, {"charges": "0/-1", "above_valence_band_eV": null, "below_conduction_band_eV": null}]}, "structure": {"cell": {"a": 15.09, "c": 7.475}, "sites": [["Na", "18e", 0.4624, 0, 0.25], ["B", "18e", 0.1182, 0, 0.25], ["S", "18e", 0.2354, 0, 0.25], ["S", "18e", 0.8764, 0, 0.25]], "relaxed_in": "r²SCAN", "starting_structure": "a measured one from the Crystallography Open Database"}, "ground_state": {"method": "r²SCAN", "program": "our DFT code", "energy_above_hull_meV_per_atom": 3, "magnetic_order": "none"}, "notes_on_the_results": {"notes": ["Charges from +2 to −2 were calculated, in a supercell of 48 atoms whose images lie 10.0 Å apart. There, at one mean-value k-point, away from Γ, VASP relaxed ten defect structures with PBEsol, and then, with r²SCAN, the best at each charge that the defect held. A relaxation stops, often at its first step in the second functional, once it is predicted to gain under 4 meV more in the first or 8 meV in the second, and that gain is counted. One that runs out of steps may have up to 50 meV left. The size correction (after Kumagai and Oba) uses a static permittivity of 7.4 to 9.5 by axis. Of two sites it is on the one that is lowest at a charge of +2, by 0.68 eV in PBEsol. Its other charges were started only there, and on another site its levels may differ.", "VASP then ran HSE06 on five of the defect's structures and on the perfect cell, with the atoms held. Those are the states that were stable in r²SCAN or might become so, and the hybrid hasn't tested any other charge. The valence-band top is the perfect cell's highest level, moved by r²SCAN's step from its k-point to the true top, and the gap of 3.5 eV is HSE06's by our DFT code.", "A carrier is widely spread in the hybrid. In so small a cell its exchange with itself and the size correction then make its level too deep, so that isn't settled.", "As the Fermi level rises through the gap, the defect's charge seems to go from +2 to +1, then 0, then −1. (+2/+1) lies 0.30 eV above the valence-band top and 3.19 eV below the conduction-band bottom. (+1/0) lies 1.78 eV above the valence-band top and 1.71 eV below the conduction-band bottom. (0/−1) isn't settled, and came out 3.21 eV above the valence-band top and 0.28 eV below the conduction-band bottom.", "Counting from the valence-band top, the study from r²SCAN's energies, in the same gap, has (+2/+1) at 0.29 eV; (+1/0) at 1.86 eV; (0/−1) at 3.33 eV.", "At a charge of +2, its nearest B (at first 1.77 Å away) moves about 0.55 Å outwards. At a charge of +1, with one unpaired electron and 79% of the atoms' spin on one B, its nearest B (at first 1.77 Å away) moves about 0.1 Å outwards. At a charge of 0, its nearest B (at first 1.77 Å away) moves about 0.2 Å inwards. At a charge of −1, with one unpaired electron and 41% of the atoms' spin on one B, its nearest B (at first 1.77 Å away) moves about 0.5 Å inwards.", "At a charge of −1 a carrier has a wide orbital, which in so small a cell gains up to 0.13 eV too much by exchange with itself, so it may be bound that much less.", "The study in r²SCAN has these doubts, which the hybrid hasn't tested. A separate search, for the crystal's doping limits, found this defect lower, with a formation energy at the valence-band top of 4.01 eV at a charge of −1 and 7.76 eV at −2, though perhaps on another site. So a stable charge or a level may be missing or wrong here.", "HSE06 often makes so wide a gap too narrow, by a few tenths of an eV or, in the widest, by over 2 eV, so levels may lie further from one edge or both than is given, and one just inside the true gap may be missed."]}, "run_times": {"this_property": ["Our DFT code, r²SCAN single point (24 atoms, 3×3×3 k-mesh): 10 s on 4 vCPUs (Intel Xeon).", "Our DFT code, HSE06 single point with band energies (24 atoms, 3×3×3 k-mesh, bands at 2 k-points): 94 s on 16 vCPUs (Intel Xeon).", "Our DFT code, r²SCAN single point with band energies (24 atoms, 54 k-points, bands at 4 k-points): 15 s on 4 vCPUs (Intel Xeon).", "Our DFT code, r²SCAN DFPT Γ-point phonons, permittivity and Born charges with their ground state (24 atoms, 32 k-points, further k-points of its own for the field's response): 1.8 min on 16 vCPUs (Intel Xeon).", "pydefect, finite-size charge corrections, 17 runs: 2 to 3 s each on 4 vCPUs (AMD EPYC), summing to 38 s.", "Its runs, timed or not, include those on the perfect crystal, and the semilocal search for the defect's structures."]}}